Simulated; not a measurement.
{"formula": "FrCaH3", "space_group": "Pm-3m", "property": "refractive index and optical absorption", "method": {"name": "r²SCAN by independent particles, moved to HSE06's gap, without excitons, local fields, phonons or spin–orbit coupling", "program": "dft", "known_error": "In our tests on 54 crystals with direct gaps over 1.2 eV, it missed the refractive index measured below the gap by 3% on average, while Abbe numbers were about a quarter too high, and absorption near the edge was often only half the measured."}, "notes": ["The onsets share the error of HSE06's gap. In our tests on 150 semiconductors to which it gave 1 to 4 eV, HSE06 missed the measured gap by 0.3 eV on average, and was up to about 1 eV too narrow in ionic ones.", "The remaining notes are on the crystal's structure and ground state.", "Rough estimates, from structures that learned potentials relaxed, put some other structures of this formula higher, and DFT didn't calculate them.", "Nearly all the compounds of Fr from which the hull is built are copies of like elements' compounds, so a missing competing phase is likelier than usual.", "The gap in r²SCAN is typically 20 to 30% too narrow, by our tests.", "With spin–orbit coupling a gap in r²SCAN is usually too narrow, so it needn't be nearer the real one than the gap without."], "caution": "Some of these results are doubtful; see the notes after them.", "values": {"refractive_index_at_long_wavelengths": 1.82, "electronic_permittivity": 3.31, "refractive_index_at_589_nm": 1.87, "abbe_number": 21, "onset_of_direct_absorption_at_1_per_μm_eV": 3.98, "onset_above_band_gap_eV": 0.0, "onset_of_direct_absorption_at_10_per_μm_eV": 4.48, "direct_absorption_at_589_nm_per_μm": 0, "efficiency_of_an_ideal_solar_cell_0.5_μm_thick_by_direct_absorption_percent": 0.0}, "structure": {"cell": {"a": 4.645}, "sites": [["Fr", "1a", 0, 0, 0], ["Ca", "1b", 0.5, 0.5, 0.5], ["H", "3c", 0, 0.5, 0.5]], "relaxed_in": "r²SCAN", "starting_structure": "a guess, made by putting other elements into another crystal's structure, with its cell estimated from like compounds, by learned potentials and a fit to DFT's volumes"}, "ground_state": {"method": "r²SCAN", "program": "dft", "energy_above_hull_meV_per_atom": 13, "magnetic_order": "none"}, "notes_on_the_results": {"notes": ["Every transition is moved up by 0.61 eV, which makes the least direct gap 3.98 eV, as in HSE06. That is also its band gap.", "The transition across r²SCAN's least direct gap, at M, is allowed: its Kane energy 2|p|²/m is 2.98 eV, as a mean over polarisations. That is summed over the 2 transitions within about 0.03 eV of the lowest.", "Up to 11 eV, the mean ε₂, smoothed by 0.1 eV, has peaks of 2.7 at 5.4 eV, 5.0 at 7.2 eV and 5.1 at 7.8 eV.", "Spin–orbit coupling, which is left out, narrows the least direct gap by 0.20 eV, and may move the onsets by as much."]}, "run_times": {"this_property": ["HSE06 single point with band energies, 2 runs (5 atoms, 54 k-points, bands at 1 k-point): 6 to 7 s each on 16 vCPUs (AMD EPYC).", "r²SCAN single point with independent-particle optics, 2 runs (5 atoms, 256 k-points): 5 s (1 k-point for the optics, 15 empty bands) and 16 s (25 empty bands, k·p interpolation between the k-points) on 4 vCPUs (AMD EPYC).", "Together these used 4.9 vCPU-minutes."]}}